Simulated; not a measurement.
{"defect": "a vacancy of O", "passivant": "F", "place": "1.3 Å into the amorphous InGaZnO₄ from interface 2, amorphous InGaZnO₄ over amorphous SiO₂", "stack": "amorphous SiO₂ on amorphous InGaZnO₄ (model 2)", "series": ["the passivants of one O vacancy (at O227, a vacancy of O) in a stack of amorphous SiO₂ on amorphous InGaZnO₄ (model 2), by the passivant", "F at the O vacancy of amorphous InGaZnO₄ in a stack of amorphous SiO₂ on amorphous InGaZnO₄ (model 2), by its depth at interface 2, amorphous InGaZnO₄ over amorphous SiO₂"], "model": "The clean cell has 245 atoms and is 11.0 × 11.0 Å in the plane. It repeats 14 Å of amorphous InGaZnO₄ and 13 Å of amorphous SiO₂, with no vacuum. The periodic stack has 14 Å of amorphous InGaZnO₄ and 13 Å of amorphous SiO₂, with two abrupt interfaces and no hydrogen. Both glasses were melted and quenched together, with walls to keep their cations from mixing, on the learned potential NEP89, and then annealed on the learned potential PET-MAD, while a restraint kept the layers from polarising along the normal. This one was chosen from 8 that r²SCAN relaxed, by their energies, gaps, built-in fields and odd coordinations. r²SCAN aged it by keeping whichever of 280 local disturbances lowered it, and relaxed its atoms and its period at a fixed area. It is one model of many possible local structures.", "method": "Plane-wave PAW DFT in our DFT code, with waves that fade out about a cutoff of 510 eV and end at 561, the one k-point (¼, ¼, ¼) and 0.01 eV of Gaussian smearing. The meta-GGA r²SCAN and the screened hybrid HSE06 each relaxed all the atoms, at a fixed lattice. The learned potential PET-MAD, which knows no charge, relaxed 46 starts of the bare defect and 48 with the passivant, and proposed their forms. Rough neutral single points, and then the relaxed states' orbitals, suggested which charges could be stable with the Fermi level between about -0.7 and 4.2 eV on HSE06's scale below. No charge past ±4 was tried, nor past ±2 in a cell that differs from the clean one only by an O atom or an added H. r²SCAN relaxed the likeliest forms, and any that were built by rule, with the charge +2, +1 or 0 when bare and +3, +2, +1 or 0 with the passivant. In each charge that the bare defect or the passivated one held, it also relaxed any new form among the lowest two that another learned potential found from those forms and 32 or more distortions. For the bare and the passivated defect that search had two rounds, whose starts and forms are counted together, repeats included. The second had more and other distortions, and handed up to twice as many forms to r²SCAN. HSE06 relaxed the lowest of them, and further starts. Each charge's lowest state was then solved again with a free spin and a search for lower electronic states. A charge counts only if it stays at the defect, and its periodic images are removed by this study's own solution of Komsa and Pasquarello's model for layered dielectrics. The single points are only of the charges that HSE06 holds. So small a cell can't show a shallow level. A layer's band edges are calculated apart, in the same functional on a k-mesh, and lined up by the potential at its inner atoms. They are the bulk material's, and lack a thin layer's confinement, though a monolayer's are those of the lone sheet. A crystal's have r²SCAN's shift from spin–orbit coupling, which nothing else has, and a glass's lie in the tails of its bands. No energy has vibrations or temperature.", "known_errors": "Against 10 measured activation energies of H₂'s reaction with dangling bonds and of the H's loss, with zero-point terms, HSE06 was 0.35 eV off on average (16% of their size). That missed our marks, but beat predicting no change between like cases. The others' mean misses were: HISS 0.36 eV (17%), r²SCAN 0.39 eV (18%). At the Si and Ge of a channel, its barriers counted from H₂ in the gas were on average 0.33 eV too low (21%), and its energies to free an H atom 0.48 eV too high (18%). Some of the measured barriers count from H₂ dissolved in the oxide, which could move that first error by 0.1 eV (6%) either way. Those are all in Si, SiGe, SiC or SiO₂, and no other material's, passivant's or step's energy was checked. r²SCAN's anharmonic X–H stretches were on average 2.6% from 12 measured ones, some of them on free surfaces. That failed our check, as it did no better between like cases than predicting no change. Against 10 measured levels of dangling bonds at Si and SiC under SiO₂, HSE06 was 0.58 eV off on average (28% of the gap). That failed our check, as it did no better between like cases than predicting no change. On Si its +1/0 levels were on average 0.31 eV too low (28%), and its 0/−1 levels 0.13 eV too high (12%). On SiC those of a C adatom over a second-layer C, which may not be the measured centre, were 2.01 eV too high (62%). Against 46 measured levels of main-group defects in bulk crystals, placed in the middle of such stacks' channels, HSE06 gave a value for 43, and was 0.13 eV off on average (7% of the gap). That missed our marks, but beat predicting no change between like cases. Against 24 measured levels of transition metals placed likewise, HSE06 was 0.18 eV off on average (13% of the gap). That passed our check. Against 9 measured levels in insulators, which are less surely assigned, HSE06 gave a value for 7, and was 0.54 eV off on average (8% of the insulator's calculated gap), mostly too low. That missed our marks, but beat predicting no change between like cases. Against 36 measured valence offsets at insulators, HSE06 was 0.73 eV off on average (36% of their size), mostly too low. That missed our marks, but beat predicting no change between like cases. HSE06's isotropic hyperfine couplings were a median of 22% from 9 measured ones. That missed our marks, but beat predicting no change between like cases. This stack's HSE06 barrier for holes from amorphous InGaZnO₄ into amorphous SiO₂, as a mean over its interfaces, is 0.48 eV (30%) under one laboratory's measurement. A 4×4 k-mesh moved r²SCAN's formation energies of seven defects by up to 0.03 eV (about 1%) in a stack on Si that is 12 Å wide, and a Si vacancy's by 0.18 eV (about 5%) in one of 11 Å. The search for forms had one round unless the method says two, and it can miss a lower one, above all in a glass. After one round, a harder search put some charge over 0.1 eV lower in r²SCAN in 18 of 70 random defects, by 0.55 eV on average (19% of those formation energies) and up to 1.3. After two, a third round did so in 8 of 50 others, by 0.47 eV on average (23% of those formation energies) and up to 1.0. A state with fewer than two unpaired electrons had our DFT code's light search for lower electronic states, and its standard one lowered none of 180 such states. In 139 defects, VASP's r²SCAN levels on the same structures differed by 0.02 eV on average (0.8% of the first layer's HSE06 gap). In 73 cases drawn at random, a wider search from another seed found a passivated form over 0.1 eV lower in r²SCAN for 21, by up to 3.44 eV (74% of its binding energy). In 69 cases, VASP's r²SCAN binding energy on the same structures differed by 0.03 eV on average (0.5%).", "notes": ["The lone interstitial: In HSE06's charge −1 it brings the new bonds In23–F246, In24–O212, In29–O98, In30–F246 and Zn59–O77. Charge +2 and +1 is lower in part of the gap, with holes in a new bond between two of the stack's anions beside the F. At the valence edge only the ion is used, since such a glass can trap holes in that way by itself.", "Bare: No vacancy was annealed. An ionic glass can close up around an ionised one, so charge +2 may reach lower forms, which would raise its levels. In two bulk cells of amorphous IGZO, anneals gained 0.5 to 0.9 eV, though much of that may have been the glass's own ageing.", "Bare: A level within about 1 eV of an edge of amorphous InGaZnO₄ may be that of a carrier which the glass traps by itself, beside the defect.", "Bare: At a level outside the gap of amorphous InGaZnO₄, one of the two charges would in time give its carrier to those bands. It stays at the defect here, since this thin cell's gap is wider or its own atoms hold it.", "With the passivant: Other charges were tried only in r²SCAN, which gave none that HSE06 took up. This cell can't show a shallow level.", "The interstitial F that some binding energies count from isn't at the named place in every charge. In HSE06 its charge −1 lies 4.6 Å into the amorphous InGaZnO₄."], "conventions": "Edges, levels and orbitals count from each functional's own valence edge of amorphous InGaZnO₄, where that layer comes nearest to the bare defect, though a lone interstitial inside that layer counts from the edge at its own place. A built-in field makes that edge vary with depth, which moves any energy that changes the charge. A binding energy is what it takes to remove the passivant, and a reaction energy is negative where passivation gives energy off. An energy at an edge or at mid-gap has the Fermi level there in amorphous InGaZnO₄, and each defect in its lowest held charge. Atoms keep their numbers in the clean stack, added ones follow those, and z runs across the layers. Each near atom is at its periodic image nearest the defect, so a bond may cross the cell's edge. An IAO charge is an atom's charge in our DFT code's intrinsic atomic orbitals.", "band_edges_eV": {"HSE06": {"amorphous InGaZnO₄": {"valence": 0.0, "conduction": 2.62}, "amorphous SiO₂": {"valence": -0.73, "conduction": 6.74}}, "HISS": {"amorphous InGaZnO₄": {"valence": 0.0, "conduction": 3.55}, "amorphous SiO₂": {"valence": -0.88, "conduction": 7.67}}, "TASK": {"amorphous InGaZnO₄": {"valence": 0.0, "conduction": 2.47}, "amorphous SiO₂": {"valence": -0.94, "conduction": 7.56}}, "r²SCAN": {"amorphous InGaZnO₄": {"valence": 0.0, "conduction": 1.51}, "amorphous SiO₂": {"valence": -0.71, "conduction": 5.66}}}, "binding_energy_eV": {"against a free F atom": {"at the valence edge": {"HSE06": 2.56, "HISS": 2.22, "r²SCAN": 3.81}, "at mid-gap": {"HSE06": 3.87, "HISS": 4.0, "r²SCAN": 4.57}, "at the conduction edge": {"HSE06": 5.18, "HISS": 5.32, "r²SCAN": 5.32}}, "against interstitial F, as found at one place 7.0 Å into the amorphous InGaZnO₄": {"at the valence edge, with that as the fluoride ion": {"HSE06": 1.8, "r²SCAN": 1.83}, "at mid-gap, with that as the fluoride ion": {"HSE06": 1.8, "r²SCAN": 1.83}, "at the conduction edge, with that as the fluoride ion": {"HSE06": 1.8, "r²SCAN": 1.83}}}, "reaction_energy_at_mid-gap_eV": {"exchanging atoms with F₂ molecules": {"HSE06": -3.1, "HISS": -3.35, "r²SCAN": -3.71}, "from HF, giving off 1/2 H₂": {"HSE06": -0.19, "HISS": -0.31, "r²SCAN": -0.89}}, "effect on the gap of amorphous InGaZnO₄": {"bare, it has the charge +2 across the gap, as a fixed charge or an ionised donor; with the passivant, it has the charge +1 across the gap, as a fixed charge or an ionised donor": ["HSE06", "r²SCAN"], "bare, it has a deep level in the gap; with the passivant, it has the charge +1 across the gap, as a fixed charge or an ionised donor": ["HISS"]}, "lowest_held_charges_as_the_Fermi_level_rises_through_that_gap": {"bare": {"HSE06": ["+2"], "HISS": ["+2", "0"], "TASK": ["+2", "0"], "r²SCAN": ["+2"]}, "passivated": {"HSE06": ["+1"], "HISS": ["+1"], "r²SCAN": ["+1"]}}, "charge_transition_levels_eV": {"bare": {"+2/0": {"HSE06": 2.74, "HISS": 3.33, "TASK": 1.97, "r²SCAN": 1.82}}, "passivated": "No deep level was found."}, "agreement_of_the_functionals": {"spread_of_the_binding_energy_at_mid-gap": "0.70 eV, or 18% of HSE06's binding energy", "all_give_the_reaction_with_the_elements_one_sign": true, "all_give_one_effect_on_the_gap": false}, "bare_at_mid-gap_in_HSE06": [{"charge": "+2", "net_spin_moment_mu_B": 0, "atoms": [{"atom": "Zn53", "bonds_angstrom": {"O68": 1.96, "O135": 1.979, "O139": 2.038, "O92": 2.053}, "bond_angles_degrees": [90.2, 95.9, 101.1, 116.2, 124.2, 126.3], "iao_charge": 1.51, "iao_charge_in_the_clean_stack": 1.53}, {"atom": "In35", "bonds_angstrom": {"O188": 2.036, "O225": 2.089, "O209": 2.146, "O94": 2.151, "O69": 2.261}, "iao_charge": 1.2, "iao_charge_in_the_clean_stack": 1.19}, {"atom": "In22", "bonds_angstrom": {"O206": 1.999, "O209": 2.109, "O81": 2.152, "O83": 2.184}, "bond_angles_degrees": [79.3, 91.5, 96.7, 103.1, 104.5, 165.4], "iao_charge": 1.28, "iao_charge_in_the_clean_stack": 1.26}, {"atom": "In39", "bonds_angstrom": {"O70": 2.035, "O236": 2.098, "O84": 2.187, "O231": 2.197, "O101": 2.244}, "iao_charge": 1.25, "iao_charge_in_the_clean_stack": 1.23}, {"atom": "O68", "bonds_angstrom": {"Ga2": 1.922, "Zn53": 1.96, "In31": 2.145}, "bond_angles_degrees": [112.7, 112.8, 134.3], "iao_charge": -0.98, "iao_charge_in_the_clean_stack": -0.94}, {"atom": "O73", "bonds_angstrom": {"Ga2": 1.804, "In25": 2.053}, "bond_angles_degrees": [134.0], "iao_charge": -0.84, "iao_charge_in_the_clean_stack": -0.91}, {"atom": "Zn54", "bonds_angstrom": {"O188": 2.04, "O228": 2.046, "O236": 2.048, "O189": 2.055}, "bond_angles_degrees": [81.3, 92.2, 92.3, 103.5, 116.3, 151.4], "iao_charge": 1.49, "iao_charge_in_the_clean_stack": 1.49}, {"atom": "O209", "bonds_angstrom": {"Zn42": 1.973, "In22": 2.109, "In35": 2.146}, "bond_angles_degrees": [108.2, 117.6, 130.9], "iao_charge": -1.02, "iao_charge_in_the_clean_stack": -1.1}], "distances_across_the_defect_angstrom": {"Zn53–In22": 3.6, "In35–In22": 3.87, "Zn53–In35": 4.83}, "new_bonds_angstrom": {"In35–O69": 2.26, "Zn53–O92": 2.05, "Zn53–O139": 2.04}, "broken_bonds_angstrom": {"In39–O68": 2.99, "Zn53–O73": 3.37, "Zn54–O209": 2.41}, "largest_move_of_a_host_atom_angstrom": {"within 5 Å": 1.11, "beyond": 0.27}, "included_correction_for_periodic_images_eV": 0.25}], "passivated_in_HSE06": [{"charge": "+1", "net_spin_moment_mu_B": 0, "atoms": [{"atom": "F246", "bonds_angstrom": {"Zn53": 2.189, "In22": 2.193, "In35": 2.306}, "bond_angles_degrees": [102.8, 103.9, 150.4], "iao_charge": -0.59}, {"atom": "Zn53", "bonds_angstrom": {"O135": 1.977, "O68": 2.074, "O92": 2.129, "O139": 2.137, "F246": 2.189}, "iao_charge": 1.53, "iao_charge_in_the_clean_stack": 1.53}, {"atom": "O73", "bonds_angstrom": {"Ga2": 1.798, "In25": 2.04}, "bond_angles_degrees": [135.7], "iao_charge": -0.84, "iao_charge_in_the_clean_stack": -0.91}], "new_bonds_angstrom": {"In22–F246": 2.19, "In35–F246": 2.31, "Zn53–O92": 2.13, "Zn53–O139": 2.14, "Zn53–F246": 2.19}, "broken_bonds_angstrom": {"Zn53–O73": 3.23}, "largest_move_of_a_host_atom_angstrom": {"within 5 Å": 0.91, "beyond": 0.18}, "included_correction_for_periodic_images_eV": 0.08, "near_atoms_angstrom": {"F246": [0.0, 0.0, 0.0], "Zn53": [1.21, -1.82, 0.16], "In22": [1.13, 1.27, -1.39], "In35": [-1.54, 1.47, 0.89], "O209": [-0.25, 2.56, -0.45], "O68": [-0.73, -2.48, 0.45], "O81": [2.51, 1.26, 0.3], "O92": [2.35, -0.97, -1.42], "O198": [-1.7, 0.18, -2.37], "O225": [-2.36, -0.2, 1.92], "Ga2": [-1.19, -1.82, 2.22], "O135": [2.57, -1.13, 1.42], "O73": [0.15, -1.01, 3.11], "In31": [-1.67, -2.38, -1.5], "O217": [-3.16, -1.1, -0.76], "Ga14": [2.63, 0.61, 2.17], "O94": [-3.12, 1.47, -0.59], "O139": [1.95, -3.8, 0.43], "In25": [1.32, -1.48, 4.71]}}], "higher_forms_with_the_passivant": {"charge +1": {"r²SCAN": [{"eV_higher": 0.07, "net_spin_moment_mu_B": 0, "new_bonds_angstrom": {"In22–F246": 2.25, "In35–F246": 2.27, "Zn53–O139": 2.26, "Zn53–F246": 2.09}}]}}, "charges_tried_and_not_held_with_the_passivant": {"r²SCAN": {"+3": "a hole lay in the stack's own filled states, wholly or in part", "+2": "a hole lay in the stack's own filled states, wholly or in part", "0": "an electron lay in the stack's own empty states, wholly or in part"}}, "run_times": ["r²SCAN relaxation in our DFT code, 53 runs (244 to 246 atoms): 64 to 1,120 s each on 16 vCPUs (AMD EPYC, Intel Xeon).", "search of the defect's forms with the learned potential PET-MAD, 6 runs (244 to 246 atoms): 168 to 716 s each on 16 vCPUs (AMD EPYC, Intel Xeon).", "r²SCAN single point with a search for lower states in our DFT code, 9 runs (244 to 246 atoms): 119 to 675 s each on 16 vCPUs (AMD EPYC, Intel Xeon).", "r²SCAN rough single points on the proposed forms in our DFT code, 10 runs (244 to 246 atoms): 35 to 202 s each on 16 vCPUs (AMD EPYC, Intel Xeon).", "relaxations with a learned potential, and not DFT, 11 runs (244 to 246 atoms): 7 to 19 s each on one shared H100.", "HSE06 relaxation in our DFT code, 5 runs (244 to 245 atoms): 483 to 1,243 s each on 16 vCPUs (AMD EPYC, Intel Xeon).", "HSE06 single point with a search for lower states in our DFT code, 6 runs (244 to 246 atoms): 33 to 57 s each on one H200.", "HSE06 relaxation in our DFT code, 5 runs (244 to 246 atoms): 20 to 59 s each on one H200.", "HISS single point with a search for lower states in our DFT code, 4 runs (244 to 245 atoms): 56 to 69 s each on one H200.", "TASK single point with a search for lower states in our DFT code, 3 runs (244 to 245 atoms): 170 to 261 s each on 16 vCPUs (AMD EPYC).", "HSE06 relaxation in our DFT code, 2 runs (246 atoms): 22 to 42 s each on one H100.", "HSE06 single point with a search for lower states in our DFT code (246 atoms): 39 s on one H100."]}